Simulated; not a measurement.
{"formula": "ScNiIr2B", "space_group": "P4/mmm", "property": "Mössbauer parameters", "of": {"nucleus": "193Ir"}, "method": {"name": "r²SCAN", "program": "dft", "known_error": "These runs use's own PAW data, which differ from the ground state's."}, "notes": ["Spin–orbit coupling is left out, which can move the gradients at and beside Ir. In our tests it moved some heavy elements' by next to nothing, and Bi's in Bi₂Se₃ by over half."], "structure": {"cell": {"a": 4.111, "c": 3.91}, "sites": [["Sc", "1a", 0, 0, 0], ["Ni", "1c", 0.5, 0.5, 0], ["Ir", "2e", 0, 0.5, 0.5], ["B", "1d", 0.5, 0.5, 0.5]], "relaxed_in": "r²SCAN", "starting_structure": "a calculated one from the Alexandria database"}, "values": {"sites": {"Ir": {"isomer_shift_mm_per_s": -0.04, "quadrupole_splitting_mm_per_s": -3.14, "Vzz_1e21_V_per_m2": -19.1, "asymmetry": 0.65, "Vzz_axis": "at right angles to c (towards a neighbouring B)"}}}, "ground_state": {"method": "r²SCAN", "program": "dft", "energy_above_hull_meV_per_atom": 62, "magnetic_order": "none"}, "notes_on_the_results": {"notes": ["The parameters are for atoms at rest. Velocities are for the γ ray of 73 keV. The splitting has the sign of eQVzz, for the ground level's tabulated quadrupole moment Q of +751 mb (Stone, IAEA, INDC(NDS)-0833, 2021).", "By Löwdin's projections in the DFT code, Ir's d orbitals hold 8.04 electrons, and dxy + dx²−y² − (dxz + dyz)/2 − dz² is +0.40, with z along the axis of Vzz. These counts move charge from anions to cations, so they compare only between sites with like neighbours, and to about 0.03 electron. A positive imbalance makes Vzz more positive, but uneven p orbitals, which aren't counted, often outweigh it.", "The isomer shift is against Ir metal, from the density at the nucleus by a straight line that is fitted to the measured shifts of 7 sites. So few sites make the known error itself unsure, and five of them are complex ions, which we calculated in salts of our own choice."]}, "run_times": {"this_property": ["r²SCAN single point with electric field gradients (5 atoms, 5,880 k-points): 68 s on 4 vCPUs (Intel Xeon).", "r²SCAN single point with electric field gradients on a coarser k-mesh as a check (5 atoms, 2,662 k-points): 40 s on 4 vCPUs (Intel Xeon).", "r²SCAN single point (5 atoms, 1,296 k-points): 12 s on 4 vCPUs (AMD EPYC).", "Together these used 8.0 vCPU-minutes."]}}